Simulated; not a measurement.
{"formula": "CuGaO2", "space_group": "Pna2_1", "property": "surface energy and band edges", "of": {"face": "(0 1 1)", "terminations": ["Cu, with O at 0.38 Å beneath it as cut", "O, with Ga at 0.30 Å and O at 0.78 Å beneath it as cut"]}, "method": {"name": "r²SCAN on a slab, with HSE06 for the band edges that are marked so", "program": "dft", "known_error": "We haven't tested such a face's values against measurement."}, "notes": ["The cut parts groups that share a corner in the crystal, and leaves the bridging O on only one of them. Such a face may bond again in a way that wasn't found, and lie much lower.", "The surface stress is rough: in our test on one face of a metal, it went from 0.8 to 1.9 N/m with the mesh and the thickness.", "The cut breaks 12.9 Cu–O (1.96 to 2.33 Å) and 4.3 Ga–O (1.85 Å) bonds per nm², for the two new faces together.", "The slab's two sides differ, so its energy and stress are their means, and any pair of numbers is in the order of the terminations.", "The slab is bare and stoichiometric. A learned potential (PET-OMat) chose its cut and starting positions, from which r²SCAN relaxed it, with its middle held. A reconstruction may have been missed.", "The remaining notes are on the crystal's structure and ground state.", "r²SCAN binds monovalent Cu in oxides too weakly against divalent Cu and the metal, by about 0.1 eV for each Cu atom in our test against measurement. So it makes Cu₂O unstable against CuO and Cu, though the real one is stable.", "r²SCAN puts Cu's and Ag's filled d levels too high, so such a compound's gap is typically 0.8 to 1.5 eV too narrow, and can close."], "caution": "Some of these results are doubtful; see the notes after them.", "structure": {"cell": {"a": 5.5, "b": 6.618, "c": 5.236}, "sites": [["Cu", "4a", 0.0133, 0.1201, 0], ["Ga", "4a", 0.0799, 0.6229, -0.0384], ["O", "4a", 0.0584, 0.6032, 0.6083], ["O", "4a", 0.1001, 0.1548, 0.5669]], "relaxed_in": "r²SCAN", "starting_structure": "a calculated one from the Materials Project", "slab": {"atoms": 80, "thickness_A": 20.5, "surface_cell": {"a": 5.5, "b": 8.44, "gamma": 90.0}}}, "values": {"mean_surface_energy_J_per_m2": 1.01, "ionisation_energy_eV": null, "electron_affinity_eV": null, "mean_tensile_surface_stress_averaged_over_directions_N_per_m": -1.7, "outer_atoms_move_out_from_slab_middle_A": [{"Cu": -0.48}, {"O": 0.0}]}, "ground_state": {"method": "r²SCAN", "program": "dft", "energy_above_hull_meV_per_atom": 174, "magnetic_order": "none"}, "notes_on_the_results": {"notes": ["Once relaxed, the slab seems to have an electric field inside, which tilts its levels from one face to the other. So its levels are unreliable, and aren't given as values.", "Relaxing forms new Cu–O bonds of 1.83 Å in place of severed ones.", "It moves Cu atoms by up to 1.4 Å, so the values are of a face that has rearranged, and may no longer end as it was cut.", "The slab has next to no gap, because its faces have states of their own or charge passes between them. Moments or a larger reconstruction could open a gap and lower the energy.", "The remaining notes are on the crystal's structure and ground state.", "The crystal lies 174 meV per atom above another structure of this formula, one from the Materials Project in space group R-3m."]}, "run_times": {"this_property": ["The learned potential PET-OMat, first guess at the structure, which DFT may not use (16 atoms): 15 s on 4 vCPUs (AMD EPYC).", "The learned potential PET-OMat, screening and relaxations of candidate slabs, 3 runs (at most 128 atoms): from 99 s (1 face) to 9.3 min (13 faces) on 16 vCPUs (Intel Xeon), summing to 14 min.", "r²SCAN relaxation in a fixed cell, 7 runs (cell with vacuum): from 47 s (32 atoms, 20 k-points, 8 steps) to 3.5 min (80 atoms, 35 k-points, 6 steps) on 16 vCPUs, summing to 10 min.", "r²SCAN single point, 10 runs: from 22 s (48 atoms, 12 k-points, cell with vacuum) to 5.0 min (80 atoms, 70 k-points, cell with vacuum) on 16 vCPUs (AMD EPYC), summing to 16 min.", "r²SCAN single point, 5 runs: from 34 s (16 atoms, 210 k-points) to 56 s (32 atoms, 12 k-points, cell with vacuum) on 4 vCPUs (AMD EPYC), summing to 3.9 min.", "r²SCAN single point with band energies, 3 runs (cell with vacuum): from 67 s (48 atoms, 30 k-points, bands at 29 k-points) to 4.7 min (80 atoms, 70 k-points, bands at 22 k-points) on 16 vCPUs (AMD EPYC), summing to 7.6 min.", "r²SCAN single point with band energies, 2 runs (16 atoms, bands at 1 k-point): 19 s (72 k-points) and 23 s (108 k-points) on 4 vCPUs (AMD EPYC).", "HSE06 single point (16 atoms, 72 k-points): 37 s on 16 vCPUs (AMD EPYC).", "HSE06 single point, 3 runs (12 k-points, cell with vacuum): from 6.5 min (32 atoms) to 30 min (48 atoms) on 16 vCPUs (AMD EPYC), summing to 45 min.", "Together these used 25 vCPU-hours.", "These runs were for 3 cuts of its faces together."]}}